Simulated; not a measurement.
{"formula": "ZnS", "space_group": "F-43m", "property": "the optical frequencies, with the atoms that move in each", "method": {"name": "lattice dynamics at Γ, starting from the crystal as relaxed in PBE0", "program": "our DFT code", "run_in": "PBE0", "as_run": ["Our DFT code calculated the vibrations at Γ by perturbation theory in PBE0, for the relaxed crystal."], "in_general": "The harmonic frequencies at the zone centre of the primitive cell are calculated in the ground state's own method and magnetic order, for a metal or an insulator. They leave out the longitudinal shift, anharmonicity and the rest of the zone, so they can't show that a crystal is stable. Against 15 or more crystals' measurements, r²SCAN's and HSE06's highest frequency was typically 2 or 3% off, more if soft. Our DFT code gives the force constants, or VASP the forces on displaced atoms, from which our own scripts take them. The scripts impose the crystal's symmetry and the acoustic sum rule, and find the modes."}, "notes": ["Our DFT code calculated the vibrations at Γ by perturbation theory in PBE0, for the relaxed crystal."], "values": {"lowest_optical_vibration_at_Γ_in_cm⁻¹": 272, "highest_vibration_at_Γ_without_the_longitudinal_shift_in_cm⁻¹": 272}, "structure": {"cell": {"a": 5.421}, "sites": [["Zn", "4a", 0, 0, 0], ["S", "4c", 0.25, 0.25, 0.25]], "relaxed_in": "PBE0", "starting_structure": "a measured one from the Crystallography Open Database"}, "notes_on_the_results": {"notes": ["Optical vibrations at Γ in cm⁻¹: 272 (×3). Its kinetic energy is 67% S and 33% Zn. In a polar crystal these are the transverse frequencies.", "Each element's frequency in cm⁻¹, if one of its atoms moved in every primitive cell, all in step, with the other atoms held, as a root mean square over sites and directions: Zn 156 and S 223. That leaves out the forces between an atom and its own copies, the nearest 3.8 Å away, so an atom that moved alone could be far faster. The root mean square of all the frequencies at Γ, with the three acoustic ones as zero, is 192 cm⁻¹."]}, "run_times": {"this_calculation": ["Our DFT code, PBE0 DFPT Γ-point phonons with their ground state (2 atoms, 7×7×7 k-mesh): 36 s on 16 vCPUs (Intel Xeon)."]}}